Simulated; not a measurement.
{"formula": "USiPO", "space_group": "Pmc2_1", "property": "band gap", "method": {"name": "HSE06, without phonons or spin–orbit coupling", "program": "dft", "known_error": "We have no test on such magnets, and in our tests on four magnetic dioxides of actinides HSE06 missed the measured gap by 0.3 eV on average."}, "notes": ["Whether the gap is direct is judged in the zone of the magnetic cell, which is twice as large as the crystal's primitive cell and folds its bands.", "Spin–orbit coupling, which is left out, splits the 5f bands of uranium, and may change this gap markedly.", "HSE06 with spin–orbit coupling isn't set up here for magnets.", "The remaining notes are on the crystal's structure and ground state.", "A partly filled 5f shell has several states in r²SCAN, and a calculation can end in one that is up to 0.1 eV per atom above the lowest, with another gap and another ranking of the magnetic orders. In our tests, r²SCAN's volumes for metals with moments on uranium ran from 4% too small to 7% too large.", "r²SCAN puts the filled 5f levels of uranium too high and the empty ones too low, so the real gap may be much wider than r²SCAN's.", "The ground state's two gaps alone don't show whether spin–orbit coupling has inverted the bands.", "r²SCAN can choose the wrong magnetic order, or give one to a crystal that really has none."], "caution": "The crystal's structure or ground state is in some doubt; see the notes after the results.", "structure": {"cell": {"a": 3.677, "b": 5.999, "c": 6.996}, "sites": [["U", "2a", 0, 0.2535, 0], ["Si", "2b", 0.5, 0.3621, 0.4077], ["P", "2a", 0, 0.2335, 0.5767], ["O", "2b", 0.5, 0.2295, 0.1933]], "relaxed_in": "r²SCAN", "starting_structure": "a calculated one from the Open Quantum Materials Database"}, "values": {"band_gap_eV": 0.37, "gap_type": "direct", "least_direct_gap_eV": 0.37, "band_gap_with_spin_orbit_eV": null}, "ground_state": {"method": "r²SCAN", "program": "dft", "energy_above_hull_meV_per_atom": 436, "band_gap_eV": 0.08, "band_gap_with_spin_orbit_eV": 0.06, "magnetic_order": "antiferromagnetic"}, "notes_on_the_results": {"notes": ["The remaining notes are on the crystal's structure and ground state.", "The ground state's moments on uranium are the spins alone, without the orbital moments that spin–orbit coupling brings. The real moments on uranium, and their order, may be quite different, and in many such metals they vanish."]}, "run_times": {"this_property": ["HSE06 single point with band energies, 3 runs (16 atoms, 3×3×3 k-mesh, spin-polarised): from 5.3 min to 7.2 min (both of those: bands at 7 k-points) on 16 vCPUs (Intel Xeon), summing to 20 min.", "PBEsol+U single point, 2 runs (16 atoms, 8 k-points, spin-polarised): 17 to 38 s each on 4 vCPUs (Intel Xeon).", "PBEsol+U search for the lowest filling of the orbitals (16 atoms, 8 k-points, spin-polarised, light settings): 41 s on 4 vCPUs (Intel Xeon).", "Together these used 5.4 vCPU-hours."]}}